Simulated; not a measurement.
{"formula": "LiThAlSi2", "space_group": "I-4m2", "property": "relaxed structure and formation energy", "method": {"name": "r²SCAN", "program": "our DFT code", "known_error": "On alloys and other crystals with few anions or none in our tests, it missed measured formation enthalpies by 0.05 eV per atom and volumes by 1.5% on average. Its competing phases and elements may have used any of our builds. Put on one zero, their energies agreed within 0.13 meV per atom in nine of ten, but about one magnetic run in fifty ended in another state."}, "notes": ["A learned potential took the relaxation's first steps, and DFT finished it. No distortion of lower symmetry was looked for, except any that an order of spins or orbitals brings, so the crystal may be unstable against one.", "The values with spin–orbit coupling rest on a further run, with no atom moved. All the others leave it out. In our tests on ThN and ThTe, the coupling raised the formation energy by 0.01 eV per atom in our DFT code, but by 0.06 and 0.03 in VASP.", "The hull is built from a list of measured and predicted phases of these elements, in the same method. Most of those were relaxed by a learned potential and then loosely by DFT, which in a few left the potential's cell as it was.", "In our tests the cohesive energies of Th to Cm missed by up to 1 eV per atom.", "The states at the Fermi level are averaged over about 0.1 eV.", "The formation energy is relative to bcc Li, fcc Th, fcc Al and diamond Si.", "Our list of phases has no other structure of this formula, so none was compared.", "Thorium has no stable isotope, so this crystal is radioactive."], "values": {"formation_energy_eV_per_atom": -0.497, "energy_above_hull_meV_per_atom": 0, "cohesive_energy_eV_per_atom": 4.59, "band_gap_eV": 0.0, "states_at_fermi_level_per_eV_per_atom": 0.32, "unenhanced_sommerfeld_coefficient_mJ_per_K2_per_mol_of_atoms": 0.74, "density_g_per_cm3": 5.79, "volume_Å3_per_atom": 18.48, "magnetic_order": "none", "formation_energy_with_spin_orbit_eV_per_atom": -0.497, "band_gap_with_spin_orbit_eV": 0.0, "states_at_fermi_level_with_spin_orbit_per_eV_per_atom": 0.31, "dimensions_of_bonding": 3, "is_polar": false, "nearest_neighbours_Å": {"Si–Si": 2.44, "Al–Si": 2.56, "Li–Si": 2.56, "Th–Si": 3.13}, "neighbours": {"Li": "4 Si at 2.56 Å, 4 Al at 2.89 Å and 4 Th at 3.44 Å", "Th": "8 Si at 3.13 Å, 4 Li at 3.44 Å and 4 Al at 3.44 Å", "Al": "4 Si at 2.56 Å, 4 Li at 2.89 Å and 4 Th at 3.44 Å", "Si": "1 Si at 2.44 Å, 2 Li at 2.56 Å, 2 Al at 2.56 Å and 4 Th at 3.13 Å"}, "lowest_mixture_of_other_formulas": [{"formula": "LiThSi2", "space_group": "Cmcm", "share_of_atoms": 0.4, "formation_energy_eV_per_atom": -0.59, "structure_is_by_analogy": true}, {"formula": "LiAlSi", "space_group": "F-43m", "share_of_atoms": 0.3, "formation_energy_eV_per_atom": -0.254, "structure_is_from": "the Materials Project"}, {"formula": "ThAlSi", "space_group": "I4_1md", "share_of_atoms": 0.3, "formation_energy_eV_per_atom": -0.597, "structure_is_by_analogy": true}], "energy_above_that_mixture_meV_per_atom": -6}, "structure": {"cell": {"a": 4.083, "c": 11.083}, "sites": [["Li", "2a", 0, 0, 0], ["Th", "2c", 0, 0.5, 0.25], ["Al", "2b", 0, 0, 0.5], ["Si", "4f", 0, 0.5, 0.6401]], "relaxed_in": "r²SCAN", "before_relaxation": {"source": "a calculated one from the Alexandria database", "space_group": "I-4m2", "cell": {"a": 4.075, "c": 11.17}, "sites": [["Li", "2a", 0, 0, 0], ["Th", "2c", 0, 0.5, 0.25], ["Al", "2b", 0, 0, 0.5], ["Si", "4f", 0, 0.5, 0.6403]]}}, "notes_on_the_results": {"notes": ["The relaxed crystal is itself among the listed phases, one from Alexandria.", "No lower state came from starting with parallel or opposed spins."]}, "run_times": {"relaxation_and_ground_state": ["The learned potential PET-MAD, first guess at the structure, which DFT may not use (5 atoms): 20 s on 4 vCPUs (Intel Xeon).", "Our DFT code, r²SCAN single point, 9 runs: from 8 s (5 atoms, 576 k-points, light settings) to 26 s (10 atoms, 200 k-points, spin-polarised, light settings) on 4 vCPUs (Intel Xeon), summing to 2.1 min.", "Our DFT code, r²SCAN single point (10 atoms, 288 k-points, spin-polarised, light settings): 14 s on 16 vCPUs (Intel Xeon).", "Our DFT code, r²SCAN relaxation (5 atoms, 400 k-points, 5 steps): 14 s on 4 vCPUs (Intel Xeon).", "Our DFT code, r²SCAN single point with band energies (5 atoms, 512 k-points, bands at 187 k-points): 29 s on 4 vCPUs (Intel Xeon).", "Our DFT code, r²SCAN single point with density of states (5 atoms, 243 k-points, 1,944-point k-mesh for the density of states): 16 s on 4 vCPUs (Intel Xeon).", "Our DFT code, r²SCAN+SOC single point with density of states (5 atoms, 243 k-points, 1,944-point k-mesh for the density of states): 9 s on 16 vCPUs (Intel Xeon).", "Together these used 20 vCPU-minutes."]}}